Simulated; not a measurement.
{"formula": "GeV2O6", "space_group": "P-1", "property": "relaxed structure and formation energy", "method": {"name": "r²SCAN+U (U = 1 eV on V)", "program": "dft", "known_error": "On oxides and halides with a U in our tests, it missed measured formation enthalpies by 0.03 eV per atom and volumes by 1% on average. Its competing phases and elements may have used any of our builds. Put on one zero, their energies agreed within 0.13 meV per atom in nine of ten, but about one magnetic run in fifty ended in another state."}, "notes": ["A learned potential took the relaxation's first steps, and DFT finished it. No distortion of lower symmetry was looked for, except any that an order of spins or orbitals brings, so the crystal may be unstable against one.", "The hull is built from a list of measured and predicted phases of these elements, in the same method. Most of those were relaxed by a learned potential and then loosely by DFT, which in a few left the potential's cell as it was.", "The energies of the metals with a U, and of O₂, F₂ and Cl₂, each have a shift that is fitted to measured formation enthalpies.", "A label such as O1 counts that element's sites, in the structure's order.", "The formation energy is relative to diamond Ge, V's fitted energy and O₂'s fitted energy.", "Our list of phases has no other structure of this formula, so none was compared.", "In our tests on six oxides and oxyhalides of Ti or V with one d electron, the gap in r²SCAN with a U was 0.1 to 0.7 eV too narrow in three, but about 0.8 too wide in the three whose measured gaps are only 0.1 to 0.2 eV.", "r²SCAN+U can choose the wrong magnetic order, or give one to a crystal that really has none.", "A U can give moments to a compound with one d electron that really has none, as it does the metal SrVO₃, and VO₂, whose ions really pair."], "caution": "Some of these results are doubtful; see the notes after them.", "values": {"formation_energy_eV_per_atom": -2.223, "energy_above_hull_meV_per_atom": 61, "band_gap_eV": 0.45, "gap_is_direct": false, "least_direct_gap_eV": 0.89, "density_g_per_cm3": 4.83, "volume_Å3_per_atom": 10.34, "magnetic_order": "ferromagnetic", "kind_of_order_is_decided_in_this_method": false, "net_moment_μB_per_formula_unit": 2.0, "dimensions_of_bonding": 3, "is_polar": false, "nearest_neighbours_Å": {"V–O": 1.82, "Ge–O": 1.88}, "neighbours": {"Ge": "6 O (2 at 1.88, 2 at 1.89 and 2 at 1.91 Å) [GeO₆ octahedron, angles 81 to 99°]", "V": "6 O at 1.82 to 2.08 Å [VO₆ octahedron, uneven bonds, angles 79 to 100°]", "O1": "2 V at 1.82 and 2.08 Å and 1 Ge at 1.91 Å", "O2": "3 V (1 at 1.87, 1 at 1.89 and 1 at 2.02 Å)", "O3": "2 Ge at 1.88 and 1.89 Å and 1 V at 1.95 Å"}, "shortest_distances_of_other_pairs_Å": {"Ge–Ge": 2.87, "V–V": 2.87, "Ge–V": 3.45}, "lowest_mixture_of_other_formulas": [{"formula": "Ge2VO6", "space_group": "P4_2/mnm", "share_of_atoms": 0.5, "formation_energy_eV_per_atom": -2.104, "structure_is_from": "our own calculations"}, {"formula": "VO2", "space_group": "P2_1/c", "share_of_atoms": 0.5, "formation_energy_eV_per_atom": -2.465, "structure_is_from": "our own calculations"}], "energy_above_that_mixture_meV_per_atom": 61}, "structure": {"cell": {"a": 2.872, "b": 4.644, "c": 7.082, "alpha": 87, "beta": 80.5, "gamma": 88.59}, "sites": [["Ge", "1a", 0, 0, 0], ["V", "2i", 0.327, 0.4679, 0.3147], ["O", "2i", 0.0678, 0.3112, 0.8108], ["O", "2i", 0.2268, 0.7052, 0.5499], ["O", "2i", 0.4414, 0.1736, 0.1258]], "relaxed_in": "r²SCAN+U (U = 1 eV on V)", "before_relaxation": {"source": "a calculated one from the Alexandria database", "space_group": "P-1", "cell": {"a": 2.919, "b": 4.711, "c": 7.205, "alpha": 87.53, "beta": 80.33, "gamma": 88.89}, "sites": [["Ge", "1a", 0, 0, 0], ["V", "2i", 0.3307, 0.4735, 0.3141], ["O", "2i", 0.0734, 0.3074, 0.809], ["O", "2i", 0.228, 0.7042, 0.5514], ["O", "2i", 0.4427, 0.1769, 0.1239]]}}, "notes_on_the_results": {"notes": ["Through its 6 O, Ge shares edges with 2 Ge, and corners with 8 V. Through its 6 O, V shares edges with 4 V, and corners with 4 Ge.", "The relaxed crystal is itself among the listed phases, one from Alexandria.", "The magnetic order is undecided, since the lowest states are too close to rank with confidence.", "The gap depends on the order: in r²SCAN+U and on the same k-points, another state, with opposed spins and no net moment, has a gap that is 0.18 eV wider.", "Occupations of the d shells' natural orbitals, out of 1 for each spin, with U = 1 eV on V: V, majority 0.97, 0.37, 0.28, 0.26, 0.22 and minority 0.32, 0.27, 0.18, 0.16, 0.11.", "The electrons with a U may settle in several states, and this is the lowest that a search found in this cell.", "The band gap is indirect, from a point near k = (0.38, 0.08, 0.17) to Γ. Both edges of the gap belong to the majority spin. The least direct gap within one spin lies at Γ. Here k is in the reciprocal axes of the conventional cell."]}, "run_times": {"relaxation_and_ground_state": ["The learned potential PET-OMat, first guess at the structure, which DFT may not use (9 atoms): 10 s on 4 vCPUs (AMD EPYC).", "r²SCAN+U single point, 30 runs: from 4 s (9 atoms, 56 k-points, spin-polarised, light settings) to 42 s (9 atoms, 448 k-points, spin-polarised) on 4 vCPUs, summing to 7.3 min.", "r²SCAN+U single point, 2 runs (spin-polarised): 13 s (18 atoms, 208 k-points) and 21 s (36 atoms, 40 k-points, light settings) on 16 vCPUs.", "r²SCAN+U search for the lowest filling of the orbitals, 2 runs (9 atoms, 30 k-points, spin-polarised, light settings): 3 to 22 s each on 4 vCPUs.", "r²SCAN+U relaxation (9 atoms, 200 k-points, spin-polarised, 13 steps): 22 s on 16 vCPUs (AMD EPYC).", "r²SCAN+U single point with band energies (9 atoms, 416 k-points, bands at 680 k-points, spin-polarised): 15 s on 16 vCPUs (AMD EPYC).", "r²SCAN+U single point with band energies, 2 runs (9 atoms, 416 k-points, spin-polarised): 17 s (bands at 15 k-points) and 35 s (bands at 44 k-points) on 4 vCPUs.", "Together these used 54 vCPU-minutes."]}}